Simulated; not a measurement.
{"formula": "Sc2S3", "space_group": "C2/m", "property": "elastic stiffness", "method": {"name": "r²SCAN, from the stresses under strains of about 1% with the atoms relaxed, at 0 K", "program": "dft", "known_error": "In our tests of r²SCAN on semiconductors and insulators without moments, the bulk modulus was typically 6% from the measured one (167 crystals), and the shear modulus 4%, mostly too high (57)."}, "notes": ["The constants are the independent ones, in Voigt's notation, with x along a and y in the plane of a and b.", "The first three moduli are a polycrystal's, as Hill's means of Reuss's and Voigt's bounds, and they give the sound speeds and the Debye temperature. The hydrostatic bulk modulus is a single crystal's, in the limit of zero pressure. The minimum conductivity is Cahill's estimate of what vibrations alone would carry in the same solid fully disordered, at high temperature, and isn't the crystal's.", "An elastically stable crystal can still have unstable vibrations.", "The remaining notes are on the crystal's structure and ground state.", "The gap in r²SCAN is typically 20 to 30% too narrow, by our tests."], "structure": {"cell": {"a": 6.404, "b": 11.076, "c": 6.37, "beta": 109.55}, "sites": [["Sc", "2a", 0, 0, 0], ["Sc", "2d", 0, 0.5, 0.5], ["Sc", "4g", 0, 0.3328, 0], ["S", "4i", 0.2622, 0, 0.7556], ["S", "8j", 0.2487, 0.338, 0.7595]], "relaxed_in": "r²SCAN", "starting_structure": "a calculated one from the Materials Project"}, "values": {"bulk_modulus_GPa": 61.4, "shear_modulus_GPa": 43.2, "young_modulus_GPa": 105, "poisson_ratio": 0.22, "elastically_stable": true, "elastic_constants_GPa": {"C11": 126, "C12": 29.1, "C13": 32.6, "C22": 131, "C23": 33.5, "C33": 107, "C44": 41.4, "C55": 42.0, "C66": 45.0, "C15": -3.9, "C25": 6.2, "C35": 0.6, "C46": 5.6}, "density_g_per_cm3": 2.9, "hydrostatic_bulk_modulus_GPa": 61.3, "bulk_modulus_bounds_GPa": [61.3, 61.6], "shear_modulus_bounds_GPa": [42.8, 43.6], "universal_anisotropy_index": 0.1, "bulk_over_shear_modulus": 1.42, "young_moduli_along_x_y_z_GPa": [112, 116, 93.4], "linear_compressibilities_along_x_y_z_per_TPa": [5.2, 4.9, 6.21], "longitudinal_sound_speed_km_per_s": 6.4, "transverse_sound_speed_km_per_s": 3.86, "mean_sound_speed_km_per_s": 4.27, "debye_temperature_K": 458, "minimum_lattice_thermal_conductivity_W_per_m_K": 1.0}, "measured": ["Measured on Sc2S3 (orthorhombic, Fddd): density 2.91 g/cm³ (298 K).", "Measured on Sc2S3 (Fddd): density 2.89 g/cm³ (pycnometer)."], "ground_state": {"method": "r²SCAN", "program": "dft", "energy_above_hull_meV_per_atom": 0, "magnetic_order": "none"}, "run_times": {"this_property": ["r²SCAN relaxation in a fixed cell for the elastic constants, 9 runs (10 atoms, 100 k-points): from 7 s (2 steps) to 13 s (4 steps) on 16 vCPUs, summing to 94 s."]}}